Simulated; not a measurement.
{"formula": "InSiSe3", "space_group": "C2/m", "property": "point defect", "of": {"defect": "Se vacancy", "site": ["Se", "4i", 0.3118, 0, 0.3888]}, "method": {"name": "HSE06 supercell at one k-point, with the atoms held where r²SCAN+rVV10 left them after a search in PBEsol, and corrected for its size", "program": "VASP 6.6.1, with our DFT code for the band gap and the permittivities, our DFT code for the step to the valence-band top, and pydefect 0.10.1 for the correction", "known_error": "Seven anion vacancies' levels were 0.5 eV from measured ones on average. Any check of this hybrid's levels against measurement, here or in the notes, used r²SCAN's step from the supercell's highest filled level to the valence-band top. None was repeated with the hybrid's own step, which is used here. That step is calculated in our DFT code, and is taken to be the same in VASP."}, "caution": "Some of these results are doubtful; see the notes after them.", "values": {"host_band_gap_eV": 1.25, "stable_charges": [2, 1, 0], "further_charges_may_be_stable": true, "transition_levels": [{"charges": "+2/+1", "above_valence_band_eV": 0.08, "below_conduction_band_eV": 1.17}, {"charges": "+1/0", "above_valence_band_eV": 0.23, "below_conduction_band_eV": 1.02}]}, "structure": {"cell": {"a": 13.063, "b": 3.724, "c": 10.424, "beta": 91.78}, "sites": [["In", "4i", 0.0912, 0, 0.4362], ["Si", "4i", 0.403, 0, 0.2054], ["Se", "4i", 0.1432, 0, 0.9197], ["Se", "4i", 0.3118, 0, 0.3888], ["Se", "4i", 0.4239, 0, 0.7574]], "relaxed_in": "r²SCAN+rVV10", "starting_structure": "a calculated one from the Alexandria database"}, "ground_state": {"method": "r²SCAN+rVV10", "program": "our DFT code", "energy_above_hull_meV_per_atom": 112, "magnetic_order": "none"}, "notes_on_the_results": {"notes": ["From another starting structure this defect rearranged the whole cell, so a lower form exists, its energies are upper limits, and its levels may be wrong.", "Charges from +2 to −2 were calculated, in a supercell of 50 atoms whose images lie 10.4 Å apart. There, at one mean-value k-point, away from Γ, VASP relaxed ten defect structures with PBEsol, and then, with r²SCAN+rVV10, the best at each charge that the defect held. A relaxation stops, often at its first step in the second functional, once it is predicted to gain under 4 meV more in the first or 8 meV in the second, and that gain is counted. One that runs out of steps may have up to 50 meV left. The size correction (after Kumagai and Oba) uses a static permittivity of 8.6 to 19.3 by axis. Of three sites it is on the one that is lowest at a charge of 0, by 0.07 and 0.63 eV in PBEsol. Its other charges were started only there, and on another site its levels may differ.", "VASP then ran HSE06 on three of the defect's structures and on the perfect cell, with the atoms held. Those are the states that were stable in r²SCAN or might become so, and the hybrid hasn't tested any other charge. The valence-band top is the perfect cell's highest level, moved by HSE06's own step from its k-point to the true top, and the gap of 1.3 eV is HSE06's by our DFT code. The step from the perfect cell's highest filled level to the valence-band top is 0.39 eV, by two HSE06 runs in our DFT code on r²SCAN+rVV10's structures: the perfect supercell at its one k-point, and the crystal's own cell on a k-mesh. Having only one k-point shifts that level, usually downwards through the exact exchange, and counting the step from it cancels that error.", "As the Fermi level rises through the gap, the defect's charge seems to go from +2 to +1, then 0. (+2/+1) lies 0.08 eV above the valence-band top and 1.17 eV below the conduction-band bottom. (+1/0) lies 0.23 eV above the valence-band top and 1.02 eV below the conduction-band bottom. No negative state was found to be stable in the gap.", "Counting from the valence-band top, the study from r²SCAN+rVV10's energies, in the same gap, has (+2/+1) at 0.01 eV; (+1/0) at 0.21 eV.", "At a charge of 0, its nearest Si (at first 2.28 Å away) moves about 0.5 Å inwards. At a charge of +1, with one unpaired electron and 56% of the atoms' spin on one Si and one Se, its nearest Si (at first 2.28 Å away) moves by under 0.05 Å on average. At a charge of +2, its nearest Si (at first 2.28 Å away) moves about 0.6 Å outwards.", "That near the valence-band top, and at so high a charge, (+2/+1) may not lie in the gap at all, given the error of the correction for the cell's size.", "The study in r²SCAN has these doubts, which the hybrid hasn't tested. A separate search, for the crystal's doping limits, found this defect lower, with a formation energy at the valence-band top of 1.96 eV at a charge of −1 and 3.10 eV at −2, though perhaps on another site. So a stable charge or a level may be missing or wrong here.", "The charge +1 is stable by only 0.08 eV, which is within this method's error, so it may not be stable at all.", "The remark that a lower form exists rests on a run at a charge of +4, beyond the charges that were calculated here. So a further charge may be stable, but that doesn't show a lower form at any of these.", "The remaining notes are on the crystal's structure and ground state.", "The crystal lies 112 meV per atom above another structure of this formula, one built by analogy with a form of InSiTe₃, in space group P-31m.", "At its size, the gap in r²SCAN+rVV10 is typically 20 to 40% too narrow, by our tests, and can be under half the real one."]}, "run_times": {"this_property": ["Our DFT code, r²SCAN single point, 2 runs (10 atoms): 14 s (40 k-points) and 23 s (160 k-points) on 4 vCPUs (AMD EPYC).", "Our DFT code, r²SCAN single point with band energies (10 atoms, 40 k-points, bands at 100 k-points): 13 s on 16 vCPUs (AMD EPYC).", "Our DFT code, r²SCAN single point with band energies, 2 runs (10 atoms, 40 k-points): 21 s (bands at 54 k-points) and 25 s (bands at 50 k-points) on 4 vCPUs (AMD EPYC).", "Our DFT code, HSE06 single point with band energies (10 atoms, 80 k-points, bands at 4 k-points): 3.2 min on 16 vCPUs (AMD EPYC).", "Our DFT code, r²SCAN single point with band energies (10 atoms, 96 k-points, bands at 4 k-points): 28 s on 4 vCPUs (Intel Xeon).", "Our DFT code, r²SCAN DFPT Γ-point phonons, permittivity and Born charges with their ground state (10 atoms, 96 k-points, further k-points of its own for the field's response): 44 s on 16 vCPUs (AMD EPYC).", "pydefect, finite-size charge corrections, 11 runs: 2 to 3 s each on 4 vCPUs, summing to 23 s.", "Our DFT code, HSE06 single point of the perfect supercell for the step to the valence-band top (50 atoms, 1 k-point): 13 s on 16 vCPUs (Intel Xeon).", "Our DFT code, HSE06 single point with band edges for the step to the valence-band top (10 atoms, 84 k-points): 24 s on 16 vCPUs (Intel Xeon).", "Its runs, timed or not, include those on the perfect crystal, and the semilocal search for the defect's structures."]}}